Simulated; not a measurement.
{"formula": "V2O3", "space_group": "R-3c", "property": "magnetic ground state among collinear orders", "method": {"name": "r²SCAN", "program": "dft", "known_error": "On oxides and halides that come out as metals without a U in our tests, it told rightly whether a magnet has a net moment or is an antiferromagnet in 25 of 44, and gave moments to 32 of 38 that have no magnetic order."}, "notes": ["The moments are spins alone, and a site's is that within a sphere whose radius is about 0.4 of its atom's shortest bond.", "Without a U, r²SCAN can turn an insulating oxide or halide with moments into a metal.", "r²SCAN can give a metal moments that are too large, or that the real one lacks, and can choose the wrong order."], "caution": "Some of these results are doubtful; see the notes after them.", "structure": {"cell": {"a": 4.958, "c": 13.96}, "sites": [["V", "12c", 0, 0, 0.1539], ["O", "18e", 0.3124, 0, 0.25]], "relaxed_in": "r²SCAN", "starting_structure": "a measured one from the Crystallography Open Database"}, "values": {"magnetic_order": "antiferromagnetic", "kind_of_order_is_decided_in_this_method": false, "net_moment_μB_per_formula_unit": 0.0, "site_moments_μB": {"V": [1.37, -1.37]}, "list_of_orders": [{"order": "spins opposed in none of the V–V pairs at 2.73 Å, 1/3 at 2.90 Å and 1/3 at 3.70 Å", "energy_meV_per_magnetic_atom": -7.3}, {"order": "parallel spins", "energy_meV_per_magnetic_atom": 0}, {"order": "the ground state's order (spins opposed in none of the V–V pairs at 2.73 Å, 2/3 at 2.90 Å and 2/3 at 3.70 Å)", "energy_meV_per_magnetic_atom": 1.1}, {"order": "spins opposed in all of the V–V pairs at 2.73 Å, 1/3 at 2.90 Å and 2/3 at 3.70 Å", "energy_meV_per_magnetic_atom": 2.9}]}, "ground_state": {"method": "r²SCAN", "program": "dft", "energy_above_hull_meV_per_atom": 0}, "notes_on_the_results": {"notes": ["By their coarse meshes of k-points, the list's energies can be several meV off.", "The magnetic order is undecided, since the states that were compared may fill their orbitals differently. The values are for the one that ends lowest. Spins are parallel out to 2.68 Å, and opposed in 2/3 of the V–V pairs at 2.88 Å and in 2/3 at 3.48 Å. The spins form alternating (110) layers, 2.5 Å apart.", "This is the lowest state found from 14 collinear starts. The list's distances and energies, per V, are from rougher runs with fewer k-points, on the structure relaxed from parallel spins. With the two compared states relaxed and with the full k-points, this state lies 23 meV per V below parallel spins. The order that is lowest in the list ends 7.9 meV per V above this one. The list leaves out further states, from +3.1 up.", "This order drops a symmetry axis through the V ions, whose partly filled d level can then take a filling of its orbitals that parallel spins may have missed. So its difference from parallel spins may not be a coupling of the spins, and the order is in doubt.", "In its magnetic order, a distortion strains the crystal by up to 1.6% and shifts atoms by up to 0.04 Å, which is averaged out in the structure that is given. Before that averaging, V has 6 O at 1.94 to 2.08 Å."]}}